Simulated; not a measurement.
{"material": "amorphous Hf₀.₉Mg₀.₁O₁.₉ on Ge", "family": "amorphous insulators on silicon, germanium and other cubic channels", "design": {"channel": "Ge", "host": "Hf", "guest": "Mg", "share": 0.1, "nitrogen": 0}, "what": "one periodic stack of amorphous Hf₀.₉Mg₀.₁O₁.₉ and Ge(001), with two interfaces", "formula": "Hf38Mg4Ge88O96", "method": "A stack is periodic, with two abrupt interfaces on Ge(001), and has no native oxide, interlayer, hydrogen or fixed charge. The insulator has just enough extra anions to take the electrons of the faces' cut bonds. The insulator was melted and quenched between the faces by the learned potential PET-MAD, with every mass set to 25 u, under restraints that keep the channel whole, its back bonds free of anions, the anions apart and the film unpolarised. Then r²SCAN relaxed it for up to about eight steps at one k-point, with the channel's inner planes held, and lined up the two sides by the potentials at their atoms. The insulator's edges are medians over 6 cells of the glass alone, which PET-MAD quenched and r²SCAN relaxed. They are from PBE0 with 1/ε∞ of exact exchange, in one snapshot of PET-MAD's zero-point and 300 K vibrations. The channel's edges are HSE06's at r²SCAN's lattice, with the valence edge raised as spin–orbit coupling raises r²SCAN's. The code is our DFT code, but for the channel's lattice and spin–orbit shift and the glass's ε∞, which are VASP's.", "check_against_measurements": {"summary": "This method failed its check, against internal photoemission from one group on 12 channels and photoemission from seven groups on silicon. Between channels, a change in the insulator's conduction edge over the channel's valence edge was 0.68 eV off (root mean square), where 0.5 was allowed and predicting no change gives 0.70. A change of insulator was 0.69 eV off for electrons, against 0.64, and 0.87 for holes, against 0.92. Without silica, both were about twice as far off as predicting no change. Against internal photoemission, the conduction edges of insulators other than silica lay 0.5 eV too low on silicon, on average, and 0.5 eV too high on germanium. Barriers for holes were 0.7 eV too high on average, and Al₂O₃'s and HfO₂'s on silicon 0.9 to 2.3 eV too high. Nine of the alloy channels weren't compared, SiGe among them. The channel's gap, which the barrier for electrons subtracts, is unchecked, as are the density, the permittivity and the bonds.", "properties": {}}, "caveats": ["The potential feels no long-range field, and it sets where the ions near the interface end up, and so the interface's dipole. Melting eight pairs again in r²SCAN moved their mean barriers by up to 0.7 eV, and the standard errors leave that out.", "A stack has a gap if r²SCAN gives it over 0.3 eV at its one k-point. The others are averaged in, and the mean is unsound if they are the majority.", "By our own rule, a cell is partly crystallised if its cations' strongest Bragg peak is over half a perfect crystal's. Glassy ones have 0.15 to 0.4 of it, and some lie between.", "The hybrid's gaps of these glasses can miss those of real films by about 2 eV either way. Silica's is 9.9 eV against a measured 8.9 (Afanas'ev and Stesmans, 2000)."], "against_photoemission": "This very pair wasn't compared. In the check's HfO₂ on Ge, the insulator's conduction edge over the channel's valence edge is 0.52 eV above one group's measured value, and the barrier for holes is within 0.1 eV of what follows from that group's gap of the insulator. This design may miss by another amount.", "this_stack": {"electron_barrier_ev": 2.294, "hole_barrier_ev": 3.08, "r2scan_gap_at_one_k_point_ev": 0.61}, "mean_of_all_stacks": {"electron_barrier_ev": 2.635, "hole_barrier_ev": 2.74, "percent_with_a_gap": 90.0}, "partly_crystallised": false, "strongest_bragg_peak_of_the_cations": 0.256, "mean_atom_of_the_channel_faces": {"bonds_to_insulator_anions": 2.062, "bonds_to_insulator_cations": 0.0, "bonds_along_the_face": 0.0, "share_with_under_four_bonds": 0.0}, "largest_force_left_ev_angstrom": 0.452, "quench_ps": 13.8, "structure_from_learned_potential": {"lattice_angstrom": [[11.361, 0.0, 0.0], [0.0, 11.361, 0.0], [0.0, 0.0, 30.53]], "sites_fractional": [["Ge", 0.0309, 0.0012, 0.4629], ["Ge", 0.2202, 0.2268, 0.465], ["Ge", 0.0244, 0.5279, 0.4691], ["Ge", 0.2216, 0.7521, 0.4623], ["Ge", 0.594, 0.0069, 0.481], ["Ge", 0.7257, 0.2447, 0.4537], ["Ge", 0.5019, 0.4948, 0.4626], ["Ge", 0.7068, 0.7077, 0.4821], ["Ge", 0.1181, 0.3762, 0.4199], ["Ge", 0.3872, 0.1099, 0.4277], ["Ge", 0.1233, 0.8749, 0.4094], ["Ge", 0.3688, 0.627, 0.4226], ["Ge", 0.6168, 0.3798, 0.41], ["Ge", 0.8773, 0.1171, 0.4211], ["Ge", 0.625, 0.8576, 0.4242], ["Ge", 0.8645, 0.6249, 0.4275], ["Ge", 0.995, 0.2479, 0.3731], ["Ge", 0.2573, 0.0081, 0.3724], ["Ge", 0.9876, 0.7434, 0.3733], ["Ge", 0.2489, 0.4987, 0.374], ["Ge", 0.4875, 0.2426, 0.3728], ["Ge", 0.7499, 0.9919, 0.3749], ["Ge", 0.4933, 0.748, 0.3745], ["Ge", 0.7542, 0.5049, 0.3728], ["Ge", 0.125, 0.125, 0.3256], ["Ge", 0.375, 0.375, 0.3256], ["Ge", 0.125, 0.625, 0.3256], ["Ge", 0.375, 0.875, 0.3256], ["Ge", 0.625, 0.125, 0.3256], ["Ge", 0.875, 0.375, 0.3256], ["Ge", 0.625, 0.625, 0.3256], ["Ge", 0.875, 0.875, 0.3256], ["Ge", 0.0, 0.0, 0.2791], ["Ge", 0.25, 0.25, 0.2791], ["Ge", 0.0, 0.5, 0.2791], ["Ge", 0.25, 0.75, 0.2791], ["Ge", 0.5, 0.0, 0.2791], ["Ge", 0.75, 0.25, 0.2791], ["Ge", 0.5, 0.5, 0.2791], ["Ge", 0.75, 0.75, 0.2791], ["Ge", 0.125, 0.375, 0.2326], ["Ge", 0.375, 0.125, 0.2326], ["Ge", 0.125, 0.875, 0.2326], ["Ge", 0.375, 0.625, 0.2326], ["Ge", 0.625, 0.375, 0.2326], ["Ge", 0.875, 0.125, 0.2326], ["Ge", 0.625, 0.875, 0.2326], ["Ge", 0.875, 0.625, 0.2326], ["Ge", 0.0, 0.25, 0.1861], ["Ge", 0.25, 0.0, 0.1861], ["Ge", 0.0, 0.75, 0.1861], ["Ge", 0.25, 0.5, 0.1861], ["Ge", 0.5, 0.25, 0.1861], ["Ge", 0.75, 0.0, 0.1861], ["Ge", 0.5, 0.75, 0.1861], ["Ge", 0.75, 0.5, 0.1861], ["Ge", 0.125, 0.125, 0.1395], ["Ge", 0.375, 0.375, 0.1395], ["Ge", 0.125, 0.625, 0.1395], ["Ge", 0.375, 0.875, 0.1395], ["Ge", 0.625, 0.125, 0.1395], ["Ge", 0.875, 0.375, 0.1395], ["Ge", 0.625, 0.625, 0.1395], ["Ge", 0.875, 0.875, 0.1395], ["Ge", 0.0038, 0.9955, 0.0902], ["Ge", 0.2543, 0.2479, 0.091], ["Ge", 0.0034, 0.5021, 0.0906], ["Ge", 0.2559, 0.7436, 0.0923], ["Ge", 0.4981, 0.0024, 0.0917], ["Ge", 0.7561, 0.2461, 0.0919], ["Ge", 0.505, 0.4974, 0.0901], ["Ge", 0.7557, 0.7476, 0.0903], ["Ge", 0.141, 0.3829, 0.0456], ["Ge", 0.3779, 0.1275, 0.0412], ["Ge", 0.1283, 0.8614, 0.0447], ["Ge", 0.3893, 0.6308, 0.0432], ["Ge", 0.6313, 0.3676, 0.0443], ["Ge", 0.8885, 0.1296, 0.0432], ["Ge", 0.6313, 0.8803, 0.0477], ["Ge", 0.8835, 0.6278, 0.0399], ["Ge", 0.0056, 0.2758, 0.9979], ["Ge", 0.2693, 0.9714, 0.0005], ["Ge", 0.0355, 0.7218, 0.9871], ["Ge", 0.2558, 0.518, 0.9966], ["Ge", 0.5261, 0.2316, 0.9932], ["Ge", 0.7372, 0.0219, 0.0021], ["Ge", 0.5002, 0.7776, 0.9966], ["Ge", 0.7785, 0.4728, 0.9993], ["O", 0.9828, 0.4905, 0.6361], ["O", 0.7314, 0.9538, 0.5925], ["O", 0.0121, 0.93, 0.7824], ["O", 0.7044, 0.6061, 0.6036], ["O", 0.4888, 0.4373, 0.7828], ["O", 0.3753, 0.485, 0.7004], ["Hf", 0.557, 0.4812, 0.7229], ["Hf", 0.3341, 0.1451, 0.6457], ["O", 0.202, 0.5608, 0.6533], ["Hf", 0.8004, 0.2782, 0.7305], ["O", 0.9276, 0.8626, 0.5847], ["O", 0.3661, 0.7753, 0.6906], ["O", 0.5037, 0.9826, 0.5307], ["O", 0.866, 0.6856, 0.6515], ["O", 0.3647, 0.5454, 0.8561], ["Mg", 0.5648, 0.2964, 0.8], ["O", 0.8442, 0.8136, 0.8657], ["O", 0.5973, 0.8158, 0.6274], ["O", 0.7948, 0.9467, 0.9563], ["O", 0.4692, 0.7494, 0.8277], ["Hf", 0.327, 0.9687, 0.5513], ["O", 0.5542, 0.7589, 0.9426], ["Mg", 0.8225, 0.5496, 0.7844], ["Hf", 0.0174, 0.2922, 0.658], ["O", 0.1112, 0.82, 0.6331], ["O", 0.2129, 0.041, 0.6807], ["Hf", 0.4639, 0.8235, 0.8916], ["O", 0.6412, 0.1402, 0.8039], ["O", 0.7136, 0.3551, 0.8261], ["O", 0.2018, 0.2926, 0.5197], ["O", 0.1641, 0.4402, 0.7839], ["O", 0.7434, 0.9837, 0.4987], ["O", 0.247, 0.8817, 0.7621], ["O", 0.0727, 0.2565, 0.9461], ["O", 0.4174, 0.3915, 0.4924], ["O", 0.306, 0.764, 0.903], ["Hf", 0.0942, 0.8231, 0.562], ["O", 0.4002, 0.3084, 0.6319], ["O", 0.3892, 0.8823, 0.9822], ["Hf", 0.7606, 0.7744, 0.6035], ["Hf", 0.952, 0.6796, 0.8637], ["O", 0.1203, 0.649, 0.4878], ["Hf", 0.8705, 0.0043, 0.7417], ["O", 0.465, 0.2613, 0.8549], ["O", 0.9015, 0.0563, 0.8643], ["O", 0.0248, 0.7639, 0.9282], ["Hf", 0.8463, 0.2901, 0.5524], ["O", 0.233, 0.855, 0.508], ["Hf", 0.5904, 0.3193, 0.6134], ["O", 0.8393, 0.3402, 0.6712], ["O", 0.18, 0.2328, 0.6293], ["Hf", 0.4026, 0.3914, 0.8976], ["O", 0.4835, 0.2867, 0.9428], ["Hf", 0.7858, 0.1963, 0.8409], ["O", 0.4214, 0.9988, 0.614], ["Hf", 0.0458, 0.0655, 0.8246], ["O", 0.0663, 0.6556, 0.5812], ["Hf", 0.784, 0.5123, 0.6517], ["O", 0.0874, 0.6666, 0.7184], ["Hf", 0.0569, 0.299, 0.7667], ["O", 0.6325, 0.1216, 0.9795], ["O", 0.9911, 0.9137, 0.5097], ["O", 0.1539, 0.1403, 0.7726], ["Hf", 0.0674, 0.9855, 0.6512], ["O", 0.7272, 0.5095, 0.9475], ["O", 0.4911, 0.4392, 0.5765], ["O", 0.5636, 0.4814, 0.8774], ["O", 0.59, 0.5943, 0.499], ["O", 0.7502, 0.1103, 0.7143], ["Hf", 0.6429, 0.819, 0.799], ["O", 0.9059, 0.3909, 0.7666], ["Hf", 0.3744, 0.3188, 0.5494], ["Hf", 0.2948, 0.052, 0.7517], ["O", 0.9913, 0.4696, 0.5217], ["O", 0.1454, 0.9949, 0.5786], ["O", 0.6009, 0.1609, 0.4727], ["Hf", 0.3943, 0.7707, 0.7542], ["O", 0.5227, 0.2164, 0.5631], ["O", 0.5221, 0.8861, 0.7582], ["Hf", 0.0966, 0.7685, 0.7775], ["O", 0.8965, 0.3797, 0.9817], ["O", 0.4022, 0.0755, 0.7991], ["O", 0.9557, 0.1477, 0.5344], ["O", 0.1264, 0.7268, 0.8435], ["Hf", 0.3651, 0.4923, 0.6323], ["O", 0.6234, 0.9039, 0.8572], ["Hf", 0.5182, 0.5735, 0.8218], ["O", 0.0495, 0.2493, 0.8352], ["Hf", 0.5123, 0.0942, 0.8511], ["O", 0.1202, 0.3755, 0.7065], ["O", 0.0531, 0.5202, 0.8767], ["O", 0.8313, 0.556, 0.8565], ["Mg", 0.5804, 0.1384, 0.7111], ["O", 0.0083, 0.3205, 0.5854], ["O", 0.5089, 0.6373, 0.7501], ["Hf", 0.7748, 0.9553, 0.8929], ["O", 0.3291, 0.4696, 0.9505], ["Hf", 0.1683, 0.8603, 0.9043], ["O", 0.7353, 0.751, 0.5363], ["O", 0.4069, 0.1301, 0.7062], ["O", 0.7725, 0.884, 0.7657], ["Hf", 0.201, 0.5401, 0.8382], ["O", 0.5869, 0.4548, 0.657], ["O", 0.1404, 0.6094, 0.9759], ["O", 0.438, 0.6386, 0.6096], ["Hf", 0.8538, 0.0022, 0.5477], ["O", 0.3041, 0.1453, 0.566], ["O", 0.5891, 0.1573, 0.6438], ["Hf", 0.1155, 0.1731, 0.5672], ["O", 0.2536, 0.6457, 0.7758], ["O", 0.186, 0.9752, 0.9519], ["O", 0.4245, 0.9881, 0.8914], ["Hf", 0.4261, 0.8032, 0.6325], ["Hf", 0.0855, 0.483, 0.577], ["O", 0.7357, 0.5238, 0.7175], ["O", 0.1442, 0.095, 0.4869], ["O", 0.6212, 0.3049, 0.7328], ["Hf", 0.0514, 0.3429, 0.8907], ["Hf", 0.0449, 0.6667, 0.6537], ["O", 0.9537, 0.9289, 0.6927], ["O", 0.6833, 0.1126, 0.8849], ["O", 0.9782, 0.2019, 0.7129], ["O", 0.2583, 0.4457, 0.5788], ["O", 0.8654, 0.3146, 0.8878], ["Mg", 0.5684, 0.5895, 0.5667], ["O", 0.9877, 0.1241, 0.6235], ["O", 0.9553, 0.6686, 0.7957], ["O", 0.2269, 0.3786, 0.8742], ["O", 0.6786, 0.6464, 0.8056], ["Hf", 0.2118, 0.5253, 0.7235], ["O", 0.8881, 0.1527, 0.785], ["O", 0.1575, 0.9768, 0.8574], ["O", 0.7875, 0.3345, 0.4949], ["Hf", 0.592, 0.0584, 0.5892], ["Hf", 0.7386, 0.4433, 0.8873], ["O", 0.7434, 0.1548, 0.5659], ["O", 0.3024, 0.8228, 0.5839], ["O", 0.7506, 0.3845, 0.5957]]}, "structure_after_r2scan": {"lattice_angstrom": [[11.361, 0.0, 0.0], [0.0, 11.361, 0.0], [0.0, 0.0, 30.53]], "sites_fractional": [["Ge", 0.0291, 0.0122, 0.4648], ["Ge", 0.2276, 0.2353, 0.4653], ["Ge", 0.021, 0.5227, 0.4674], ["Ge", 0.2176, 0.747, 0.4616], ["Ge", 0.6062, 0.0082, 0.4869], ["Ge", 0.7273, 0.247, 0.4541], ["Ge", 0.5053, 0.492, 0.4614], ["Ge", 0.7082, 0.7004, 0.4825], ["Ge", 0.1217, 0.3772, 0.4194], ["Ge", 0.3875, 0.1066, 0.4287], ["Ge", 0.1194, 0.8783, 0.4116], ["Ge", 0.372, 0.6276, 0.4233], ["Ge", 0.6166, 0.3759, 0.4087], ["Ge", 0.88, 0.1232, 0.4216], ["Ge", 0.6333, 0.8626, 0.4284], ["Ge", 0.8622, 0.6213, 0.4273], ["Ge", 0.9977, 0.2504, 0.3724], ["Ge", 0.2559, 0.0087, 0.3725], ["Ge", 0.9877, 0.745, 0.3733], ["Ge", 0.251, 0.5014, 0.3733], ["Ge", 0.4849, 0.2386, 0.3722], ["Ge", 0.7536, 0.9938, 0.3755], ["Ge", 0.498, 0.7524, 0.3758], ["Ge", 0.7524, 0.5031, 0.3714], ["Ge", 0.125, 0.125, 0.3256], ["Ge", 0.375, 0.375, 0.3256], ["Ge", 0.125, 0.625, 0.3256], ["Ge", 0.375, 0.875, 0.3256], ["Ge", 0.625, 0.125, 0.3256], ["Ge", 0.875, 0.375, 0.3256], ["Ge", 0.625, 0.625, 0.3256], ["Ge", 0.875, 0.875, 0.3256], ["Ge", 0.0, 0.0, 0.2791], ["Ge", 0.25, 0.25, 0.2791], ["Ge", 0.0, 0.5, 0.2791], ["Ge", 0.25, 0.75, 0.2791], ["Ge", 0.5, 0.0, 0.2791], ["Ge", 0.75, 0.25, 0.2791], ["Ge", 0.5, 0.5, 0.2791], ["Ge", 0.75, 0.75, 0.2791], ["Ge", 0.125, 0.375, 0.2326], ["Ge", 0.375, 0.125, 0.2326], ["Ge", 0.125, 0.875, 0.2326], ["Ge", 0.375, 0.625, 0.2326], ["Ge", 0.625, 0.375, 0.2326], ["Ge", 0.875, 0.125, 0.2326], ["Ge", 0.625, 0.875, 0.2326], ["Ge", 0.875, 0.625, 0.2326], ["Ge", 0.0, 0.25, 0.1861], ["Ge", 0.25, 0.0, 0.1861], ["Ge", 0.0, 0.75, 0.1861], ["Ge", 0.25, 0.5, 0.1861], ["Ge", 0.5, 0.25, 0.1861], ["Ge", 0.75, 0.0, 0.1861], ["Ge", 0.5, 0.75, 0.1861], ["Ge", 0.75, 0.5, 0.1861], ["Ge", 0.125, 0.125, 0.1395], ["Ge", 0.375, 0.375, 0.1395], ["Ge", 0.125, 0.625, 0.1395], ["Ge", 0.375, 0.875, 0.1395], ["Ge", 0.625, 0.125, 0.1395], ["Ge", 0.875, 0.375, 0.1395], ["Ge", 0.625, 0.625, 0.1395], ["Ge", 0.875, 0.875, 0.1395], ["Ge", 0.0038, 0.9937, 0.0905], ["Ge", 0.256, 0.2455, 0.0922], ["Ge", 0.0045, 0.5013, 0.0904], ["Ge", 0.2565, 0.743, 0.0924], ["Ge", 0.4996, 0.0007, 0.0919], ["Ge", 0.7582, 0.2417, 0.0929], ["Ge", 0.5055, 0.496, 0.0919], ["Ge", 0.7574, 0.7472, 0.0907], ["Ge", 0.1435, 0.379, 0.0467], ["Ge", 0.3784, 0.1256, 0.0417], ["Ge", 0.1289, 0.8611, 0.0447], ["Ge", 0.3918, 0.6283, 0.044], ["Ge", 0.6282, 0.3616, 0.0478], ["Ge", 0.8898, 0.1267, 0.0422], ["Ge", 0.6346, 0.8801, 0.0476], ["Ge", 0.8812, 0.6256, 0.0389], ["Ge", 0.0077, 0.2767, 0.9987], ["Ge", 0.2696, 0.9703, 0.0014], ["Ge", 0.0421, 0.7162, 0.9889], ["Ge", 0.2608, 0.5116, 0.9987], ["Ge", 0.5265, 0.2293, 0.9948], ["Ge", 0.7385, 0.0206, 0.0006], ["Ge", 0.5015, 0.7769, 0.9985], ["Ge", 0.774, 0.4626, 0.004], ["O", 0.0087, 0.4952, 0.6335], ["O", 0.7602, 0.9732, 0.6119], ["O", 0.0179, 0.9227, 0.7808], ["O", 0.6916, 0.6347, 0.6204], ["O", 0.505, 0.4427, 0.7802], ["O", 0.3938, 0.4921, 0.7012], ["Hf", 0.5747, 0.485, 0.7206], ["Hf", 0.3616, 0.1396, 0.6488], ["O", 0.2268, 0.5706, 0.6542], ["Hf", 0.8194, 0.2724, 0.7243], ["O", 0.9265, 0.8559, 0.5807], ["O", 0.3877, 0.7787, 0.6864], ["O", 0.4963, 0.978, 0.5282], ["O", 0.8911, 0.6893, 0.646], ["O", 0.3759, 0.5409, 0.8542], ["Mg", 0.5808, 0.3031, 0.7983], ["O", 0.8964, 0.8337, 0.866], ["O", 0.5889, 0.8512, 0.6052], ["O", 0.7934, 0.949, 0.9533], ["O", 0.4887, 0.7405, 0.828], ["Hf", 0.3273, 0.9708, 0.548], ["O", 0.5575, 0.7569, 0.9449], ["Mg", 0.8379, 0.552, 0.7744], ["Hf", 0.0367, 0.3057, 0.6555], ["O", 0.1155, 0.8334, 0.6313], ["O", 0.244, 0.0283, 0.6831], ["Hf", 0.486, 0.8217, 0.8904], ["O", 0.6518, 0.1464, 0.8007], ["O", 0.7222, 0.3637, 0.829], ["O", 0.2048, 0.3086, 0.5194], ["O", 0.1775, 0.436, 0.7814], ["O", 0.7214, 0.0018, 0.5277], ["O", 0.2575, 0.8751, 0.7625], ["O", 0.075, 0.2612, 0.9467], ["O", 0.426, 0.3897, 0.4931], ["O", 0.324, 0.775, 0.9018], ["Hf", 0.0966, 0.8283, 0.5604], ["O", 0.3963, 0.3035, 0.6271], ["O", 0.3913, 0.8819, 0.9866], ["Hf", 0.768, 0.7882, 0.6018], ["Hf", 0.9646, 0.6767, 0.8658], ["O", 0.119, 0.6399, 0.4877], ["Hf", 0.8793, 0.9958, 0.7389], ["O", 0.4781, 0.2674, 0.8544], ["O", 0.9144, 0.0684, 0.8629], ["O", 0.0431, 0.7541, 0.9301], ["Hf", 0.8606, 0.3198, 0.5507], ["O", 0.2249, 0.8531, 0.5067], ["Hf", 0.6175, 0.306, 0.6085], ["O", 0.8548, 0.3442, 0.6658], ["O", 0.1777, 0.1939, 0.6318], ["Hf", 0.4106, 0.3924, 0.8988], ["O", 0.4788, 0.2811, 0.9444], ["Hf", 0.8001, 0.2029, 0.8382], ["O", 0.4172, 0.9986, 0.6109], ["Hf", 0.0543, 0.0613, 0.822], ["O", 0.0907, 0.6584, 0.5801], ["Hf", 0.8059, 0.5266, 0.649], ["O", 0.0982, 0.6678, 0.7178], ["Hf", 0.072, 0.2961, 0.7643], ["O", 0.6346, 0.1227, 0.9798], ["O", 0.9862, 0.9388, 0.5137], ["O", 0.1636, 0.1352, 0.77], ["Hf", 0.0942, 0.0048, 0.6491], ["O", 0.6996, 0.4699, 0.9544], ["O", 0.5145, 0.43, 0.5758], ["O", 0.5717, 0.4834, 0.8804], ["O", 0.5977, 0.5855, 0.4975], ["O", 0.7626, 0.1073, 0.7111], ["Hf", 0.6501, 0.8039, 0.7932], ["O", 0.917, 0.385, 0.7635], ["Hf", 0.3874, 0.3149, 0.5502], ["Hf", 0.3074, 0.0466, 0.7521], ["O", 0.9863, 0.4663, 0.5217], ["O", 0.1542, 0.9965, 0.5759], ["O", 0.6073, 0.159, 0.4739], ["Hf", 0.4051, 0.7669, 0.7499], ["O", 0.5311, 0.2036, 0.5636], ["O", 0.5216, 0.8904, 0.7593], ["Hf", 0.108, 0.7645, 0.778], ["O", 0.8973, 0.3801, 0.9847], ["O", 0.4069, 0.0761, 0.8017], ["O", 0.9531, 0.1724, 0.5306], ["O", 0.1441, 0.72, 0.8429], ["Hf", 0.3924, 0.4875, 0.6322], ["O", 0.6543, 0.8851, 0.8531], ["Hf", 0.5369, 0.5675, 0.8236], ["O", 0.0585, 0.2474, 0.8319], ["Hf", 0.5251, 0.1022, 0.8493], ["O", 0.1364, 0.3788, 0.7035], ["O", 0.0605, 0.5116, 0.8724], ["O", 0.831, 0.5837, 0.8847], ["Mg", 0.5936, 0.1421, 0.7125], ["O", 0.0316, 0.3245, 0.5856], ["O", 0.5405, 0.65, 0.7493], ["Hf", 0.7914, 0.9571, 0.8894], ["O", 0.3323, 0.4724, 0.9507], ["Hf", 0.1784, 0.8577, 0.9031], ["O", 0.7337, 0.7221, 0.54], ["O", 0.4206, 0.1405, 0.711], ["O", 0.7778, 0.8693, 0.7576], ["Hf", 0.2129, 0.534, 0.8361], ["O", 0.584, 0.4348, 0.6565], ["O", 0.1374, 0.5959, 0.981], ["O", 0.4571, 0.6352, 0.6067], ["Hf", 0.8735, 0.0311, 0.5639], ["O", 0.3067, 0.1472, 0.5571], ["O", 0.5763, 0.1473, 0.6442], ["Hf", 0.1208, 0.1746, 0.561], ["O", 0.2697, 0.6418, 0.7736], ["O", 0.195, 0.972, 0.9508], ["O", 0.4606, 0.988, 0.8922], ["Hf", 0.4282, 0.7992, 0.6246], ["Hf", 0.1064, 0.4869, 0.5716], ["O", 0.7533, 0.5328, 0.7134], ["O", 0.1442, 0.1066, 0.4884], ["O", 0.6443, 0.3116, 0.7322], ["Hf", 0.0619, 0.3384, 0.8888], ["Hf", 0.07, 0.6725, 0.6512], ["O", 0.9776, 0.948, 0.6902], ["O", 0.6979, 0.1137, 0.8807], ["O", 0.9956, 0.2056, 0.7077], ["O", 0.2758, 0.4493, 0.5797], ["O", 0.8782, 0.3182, 0.8867], ["Mg", 0.6036, 0.5797, 0.5678], ["O", 0.9832, 0.1061, 0.6114], ["O", 0.9668, 0.6576, 0.7975], ["O", 0.238, 0.3745, 0.8737], ["O", 0.7028, 0.6337, 0.8075], ["Hf", 0.2274, 0.528, 0.7214], ["O", 0.899, 0.1469, 0.7808], ["O", 0.1642, 0.9755, 0.8563], ["O", 0.7769, 0.3411, 0.4962], ["Hf", 0.6018, 0.0372, 0.5894], ["Hf", 0.7456, 0.442, 0.8928], ["O", 0.7568, 0.1962, 0.5806], ["O", 0.3022, 0.8192, 0.5809], ["O", 0.7608, 0.427, 0.591]]}, "definitions": "The barrier for holes is the channel's valence edge less the insulator's, and that for electrons is the insulator's conduction edge less the channel's. By our own rule, the glass's valence edge passes over one filled level for every 20 anions, which in oxides usually puts it 0.2 to 0.7 eV under the highest, and with nitrogen can put it further. Its conduction edge passes over up to as many empty levels that are spread over fewer than ten atoms.", "run_times": ["r²SCAN and HSE06 on the channel's crystal in our DFT code (8 atoms): 44 s on 16 vCPUs (Intel Xeon).", "melt, quench and vibrations of the glass with PET-MAD, 6 runs (104 atoms): 1,799 to 2,653 s each on 4 vCPUs (AMD EPYC).", "r²SCAN relaxation of the glass in our DFT code, 6 runs (104 atoms): 200 to 712 s each on 16 vCPUs (AMD EPYC).", "levels of the glass in our DFT code, once with HSE06 and twice with dielectric-dependent PBE0, 6 runs (104 atoms): 451 to 629 s each on 16 vCPUs (AMD EPYC).", "melt and quench of the insulator on the channel with PET-MAD, 10 runs (226 atoms): 525 to 1,452 s each on 16 vCPUs (AMD EPYC, Intel Xeon).", "r²SCAN relaxation of the stack in our DFT code, 10 runs (226 atoms): 323 to 952 s each on 16 vCPUs (Intel Xeon)."]}